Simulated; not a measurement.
{"formula": "CuPd2S4", "space_group": "Fd-3m", "property": "relaxed structure and formation energy", "method": {"name": "r²SCAN", "program": "dft", "known_error": "On compounds other than oxides and halides in our tests, it missed measured formation enthalpies by 0.06 eV per atom and volumes by 1.6% on average. Its competing phases and elements may have used any of our builds. Put on one zero, their energies agreed within 0.13 meV per atom in nine of ten, but about one magnetic run in fifty ended in another state."}, "notes": ["A learned potential took the relaxation's first steps, and DFT finished it. No distortion of lower symmetry was looked for, except any that an order of spins or orbitals brings, so the crystal may be unstable against one.", "The hull is built from a list of measured and predicted phases of these elements, in the same method. Most of those were relaxed by a learned potential and then loosely by DFT, which in a few left the potential's cell as it was.", "In our tests the cohesive energies of 22 transition metals missed by 0.4 eV per atom on average, and a compound carries its elements' errors in proportion.", "The states at the Fermi level are averaged over about 0.1 eV."], "structure": {"origin_choice": 2, "cell": {"a": 9.942}, "sites": [["Cu", "8a", 0.125, 0.125, 0.125], ["Pd", "16d", 0.5, 0.5, 0.5], ["S", "32e", 0.2571, 0.2571, 0.2571]], "relaxed_in": "r²SCAN", "before_relaxation": {"source": "a calculated one from the Open Quantum Materials Database", "space_group": "Fd-3m", "origin_choice": 2, "cell": {"a": 10.009}, "sites": [["Cu", "8a", 0.125, 0.125, 0.125], ["Pd", "16d", 0.5, 0.5, 0.5], ["S", "32e", 0.2576, 0.2576, 0.2576]]}}, "values": {"formation_energy_eV_per_atom": -0.32, "energy_above_hull_meV_per_atom": 44, "cohesive_energy_eV_per_atom": 3.74, "band_gap_eV": 0.0, "states_at_fermi_level_per_eV_per_atom": 0.6, "unenhanced_sommerfeld_coefficient_mJ_per_K2_per_mol_of_atoms": 1.41, "density_g_per_cm3": 5.47, "volume_Å3_per_atom": 17.55, "magnetic_order": "none", "dimensions_of_bonding": 3, "is_polar": false, "nearest_neighbours_Å": {"Cu–S": 2.28, "Pd–S": 2.42}, "neighbours": {"Cu": "4 S at 2.28 Å [CuS₄ tetrahedron]", "Pd": "6 S at 2.42 Å [PdS₆ octahedron, angles 87 to 93°]", "S": "1 Cu at 2.28 Å and 3 Pd at 2.42 Å"}, "shortest_distances_of_other_pairs_Å": {"Pd–Pd": 3.51}, "lowest_mixture_of_other_formulas": [{"formula": "PdS2", "space_group": "Pbca", "share_of_atoms": 0.429, "formation_energy_eV_per_atom": -0.344, "structure_is_from": "the Materials Project"}, {"formula": "PdS", "space_group": "P4_2/m", "share_of_atoms": 0.286, "formation_energy_eV_per_atom": -0.467, "structure_is_from": "the Materials Project"}, {"formula": "CuS", "space_group": "R-3m", "share_of_atoms": 0.286, "formation_energy_eV_per_atom": -0.293, "structure_is_from": "our own calculations"}], "energy_above_that_mixture_meV_per_atom": 44}, "notes_on_the_results": {"notes": ["Through its 4 S, Cu shares corners with 12 Pd. Through its 6 S, Pd shares edges with 6 Pd, and corners with 6 Cu.", "The formation energy is relative to fcc Cu, fcc Pd (ferromagnetic in r²SCAN, unlike the real metal; the moments lower that metal by about 10 meV per Pd atom) and orthorhombic S₈.", "Another structure of this formula, one built by analogy with a form of CuPt₂S₄, in space group Cmmm, lies 10 meV per atom below the crystal. That structure has a formation energy of −0.331 eV per atom and 17.6 Å³ per atom, and is listed with 14 atoms in its primitive cell. On its own mesh of k-points, that structure's gap is zero in r²SCAN.", "The CuS in the mixture lies 8 meV per atom below a measured form, which is in space group P6_3/mmc (COD 9009723).", "No lower state came from starting with parallel or opposed spins."]}, "run_times": {"relaxation_and_ground_state": ["The learned potential PET-MAD, first guess at the structure, which DFT may not use (14 atoms): 13 s on 4 vCPUs (Intel Xeon).", "r²SCAN single point, 8 runs (14 atoms): from 9 s (128 k-points, light settings) to 32 s (5×5×5 k-mesh, spin-polarised, light settings) on 4 vCPUs (Intel Xeon), summing to 2.2 min.", "r²SCAN single point, 2 runs (28 atoms, 64 k-points, spin-polarised, light settings): 20 to 36 s each on 16 vCPUs (Intel Xeon).", "r²SCAN relaxation (14 atoms, 6×6×6 k-mesh, 5 steps): 15 s on 16 vCPUs (Intel Xeon).", "r²SCAN single point with band energies (14 atoms, 6×6×6 k-mesh, bands at 45 k-points): 28 s on 4 vCPUs (Intel Xeon).", "Together these used 31 vCPU-minutes."]}}